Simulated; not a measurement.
{"formula": "SrEuGe2N4", "space_group": "I-4", "property": "magnetic ordering temperature, exchange couplings and magnons", "method": {"name": "r²SCAN+U (U = 5.4 eV on Eu) linear response, with a classical Monte Carlo", "program": "The DFT code and UppASD 6.0.2", "known_error": "It gave 0.5 to 2.9 times the measured one, and came within a quarter for none."}, "notes": ["The spins are turned slightly, with all the electrons free to relax, and the energy is mapped on E = −Σ J e·e over pairs of unit vectors, so a positive J favours parallel spins.", "The Curie–Weiss temperature is much rougher than an ordering temperature, and can have the wrong sign where couplings compete.", "A coupling's neighbours are the number of such pairs that an atom of its first site has, on average.", "With the same couplings, quantum spins S would have mean-field and Curie–Weiss temperatures (S + 1)/S times as large as these classical ones.", "The model leaves out the spins' dipolar energy, which matters where they order at a few kelvin.", "With a U the couplings and magnons may still be too strong. Classical spins order too low, which can hide that in the temperature.", "The remaining notes are on the crystal's structure and ground state.", "r²SCAN can make the volume of a compound of divalent Eu 5% too small.", "r²SCAN puts europium's filled 4f states too high, so the real gap may be much wider than r²SCAN's.", "r²SCAN can choose the wrong magnetic order, or give one to a crystal that really has none."], "structure": {"cell": {"a": 5.63, "c": 7.17}, "sites": [["Sr", "2a", 0, 0, 0], ["Eu", "2c", 0, 0.5, 0.25], ["Ge", "2b", 0, 0, 0.5], ["Ge", "2d", 0, 0.5, 0.75], ["N", "8g", 0.1521, 0.2489, 0.6259]], "relaxed_in": "r²SCAN", "starting_structure": "a calculated one from the Open Quantum Materials Database"}, "values": {"curie_temperature_K": 3.2, "mean_field_temperature_K": 4.2, "curie_weiss_temperature_K": 4.2, "model_keeps_the_order": true, "magnon_bandwidth_meV": 0.57, "spin_wave_stiffness_meV_Å2": 1.4, "exchange_stiffness_pJ_per_m": 0.03, "mean_spins_with_what_they_induce_μB": {"Eu": 7.0}, "chief_couplings": [{"pair": "Eu–Eu", "distance_Å": 5.36, "neighbours": 8, "J_meV": 0.12}, {"pair": "Eu–Eu", "distance_Å": 5.63, "neighbours": 4, "J_meV": 0.04}, {"pair": "Eu–Eu", "distance_Å": 7.96, "neighbours": 4, "J_meV": -0.02}]}, "ground_state": {"method": "r²SCAN", "program": "dft", "energy_above_hull_meV_per_atom": 37, "magnetic_order": "ferromagnetic"}, "notes_on_the_results": {"notes": ["Europium's couplings are weak, so they can be sensitive to the PAW data, to the U, and to the orbitals on which that acts, which here are orthogonalised pseudo-atomic ones.", "In this calculation it is an insulator.", "All of one atom's couplings add up to: Eu +1.09 meV. The model fades them out between 7 and 14 Å, and each sum is of the faded ones, though the chief couplings are given whole.", "In the model this order is stable against every small turn, so no spiral, canting or other order lies lower.", "The magnons are from linear spin-wave theory without anisotropy. Their stiffness is the geometric mean of three principal values that run from 1.1 to 2.0 meV Å².", "The response is on a k-mesh of 216 points, with a smearing of 0.05 eV."]}, "run_times": {"this_property": ["r²SCAN+U single point (8 atoms, 5×5×5 k-mesh, spin-polarised, light settings): 15 s on 4 vCPUs (Intel Xeon).", "r²SCAN+U single point with exchange couplings (8 atoms, 6×6×6 k-mesh, spin-polarised): 6.0 min on 4 vCPUs (Intel Xeon).", "UppASD, classical Heisenberg Monte Carlo temperature scan with the model's ground state and spin waves (1 spin and 51 couplings per cell, supercells of some thousands of spins): 83 s on 2 vCPUs (Intel Xeon).", "Together these used 28 vCPU-minutes."]}}